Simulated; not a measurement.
{"formula": "CoAs3", "space_group": "Im-3", "property": "the optical frequencies, with the atoms that move in each", "method": {"name": "lattice dynamics at Γ, starting from the crystal as relaxed in r²SCANh", "program": "our DFT code", "run_in": "r²SCANh", "as_run": ["Our DFT code calculated the vibrations at Γ by perturbation theory in r²SCANh, for the relaxed crystal. The force constants come from a coarser k-mesh than usual, and are corrected by the change that r²SCAN shows between the two."], "in_general": "The harmonic frequencies at the zone centre of the primitive cell are calculated in the ground state's own method and magnetic order, for a metal or an insulator. They leave out the longitudinal shift, anharmonicity and the rest of the zone, so they can't show that a crystal is stable. Against 15 or more crystals' measurements, r²SCAN's and HSE06's highest frequency was typically 2 or 3% off, more if soft. Our DFT code gives the force constants, or VASP the forces on displaced atoms, from which our own scripts take them. The scripts impose the crystal's symmetry and the acoustic sum rule, and find the modes."}, "notes": ["Our DFT code calculated the vibrations at Γ by perturbation theory in r²SCANh, for the relaxed crystal. The force constants come from a coarser k-mesh than usual, and are corrected by the change that r²SCAN shows between the two."], "structure": {"cell": {"a": 8.172}, "sites": [["Co", "8c", 0.25, 0.25, 0.25], ["As", "24g", 0, 0.1502, 0.3425]], "relaxed_in": "r²SCANh", "starting_structure": "a measured one from the Crystallography Open Database"}, "values": {"lowest_optical_vibration_at_Γ_in_cm⁻¹": 128, "highest_vibration_at_Γ_without_the_longitudinal_shift_in_cm⁻¹": 331}, "notes_on_the_results": {"notes": ["Optical vibrations at Γ in cm⁻¹, each with the element that has the largest share of its kinetic energy: 128 (×3, 98% As), 135 (×3, 100% As), 171 (65% As), 172 (×3, 86% As), 179 (×3, 100% As), 192 (×2, 62% As), 207 (×2, 100% As), 216 (×3, 89% As), 224 (×3, 100% As), 229 (100% As), 252 (×3, 61% As), 253 (×3, 100% As), 268 (100% As), 280 (×2, 100% As), 300 (×3, 79% Co), 312 (65% Co), 315 (×3, 59% Co), 323 (×2, 62% Co), 331 (×3, 74% Co). In a polar crystal these are the transverse frequencies.", "Each element's frequency in cm⁻¹, if one of its atoms moved in every primitive cell, all in step, with the other atoms held, as a root mean square over sites and directions: Co 284 and As 215. The root mean square of all the frequencies at Γ, with the three acoustic ones as zero, is 234 cm⁻¹."]}, "run_times": {"this_calculation": ["Our DFT code, r²SCANh DFPT Γ-point phonons with their ground state (16 atoms, 3×3×3 k-mesh): 8.2 min on 32 vCPUs (Intel Xeon).", "Our DFT code, r²SCAN DFPT Γ-point phonons with their ground state, 2 runs (16 atoms): 95 s (3×3×3 k-mesh) and 15 min (6×6×6 k-mesh) on 16 vCPUs (AMD EPYC).", "Together these used 8.7 vCPU-hours."]}}